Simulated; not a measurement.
{"formula": "Y4NiGa", "space_group": "P2_1/m", "property": "relaxed structure and formation energy", "method": {"name": "r²SCAN", "program": "dft", "known_error": "On alloys and other crystals with few anions or none in our tests, it missed measured formation enthalpies by 0.05 eV per atom and volumes by 1.5% on average. Its competing phases and elements may have used any of our builds. Put on one zero, their energies agreed within 0.13 meV per atom in nine of ten, but about one magnetic run in fifty ended in another state."}, "notes": ["A learned potential took the relaxation's first steps, and DFT finished it. No distortion of lower symmetry was looked for, except any that an order of spins or orbitals brings, so the crystal may be unstable against one.", "The hull is built from a list of measured and predicted phases of these elements, in the same method. Most of those were relaxed by a learned potential and then loosely by DFT, which in a few left the potential's cell as it was.", "In our tests the cohesive energies of 22 transition metals missed by 0.4 eV per atom on average, and a compound carries its elements' errors in proportion.", "The states at the Fermi level are averaged over about 0.1 eV.", "A label such as Y1 counts that element's sites, in the structure's order.", "The formation energy is relative to hcp Y (ferromagnetic in r²SCAN, unlike the real metal; the moments lower that metal by about 40 meV per Y atom), ferromagnetic fcc Ni and α-Ga.", "Our list of phases has no other structure of this formula, so none was compared."], "caution": "Some of these results are doubtful; see the notes after them.", "values": {"formation_energy_eV_per_atom": -0.335, "energy_above_hull_meV_per_atom": 71, "cohesive_energy_eV_per_atom": 4.33, "band_gap_eV": 0.0, "states_at_fermi_level_per_eV_per_atom": 0.78, "unenhanced_sommerfeld_coefficient_mJ_per_K2_per_mol_of_atoms": 1.83, "density_g_per_cm3": 5.12, "volume_Å3_per_atom": 26.18, "magnetic_order": "antiferromagnetic", "kind_of_order_is_decided_in_this_method": true, "net_moment_μB_per_formula_unit": 0.0, "dimensions_of_bonding": 3, "is_polar": false, "nearest_neighbours_Å": {"Y–Ni": 2.64, "Y–Ga": 2.95}, "neighbours": {"Y1": "1 Ni at 2.64 Å, 1 Ga at 2.95 Å (Ni–Y–Ga 92°) and 6 Y (4 at 3.59 and 2 at 3.67 Å) [2 more Ni at 3.62 Å]", "Y2": "1 Ni at 2.74 Å, 4 Ga (1 at 3.03, 1 at 3.56 and 2 at 3.66 Å) and 7 Y at 3.67 to 3.83 Å", "Y3": "2 Ni at 2.80 and 2.86 Å, 2 Ga at 2.97 and 3.01 Å and 9 Y at 3.39 to 3.82 Å", "Ni": "6 Y at 2.64 to 2.86 Å [trigonal prism]", "Ga": "9 Y (6 at 2.95 to 3.03 and 3 at 3.56 to 3.66 Å)"}, "shortest_distances_of_other_pairs_Å": {"Ni–Ga": 3.86}, "lowest_mixture_of_other_formulas": [{"formula": "Y3Ni", "space_group": "Pnma", "share_of_atoms": 0.5, "formation_energy_eV_per_atom": -0.206, "structure_is_from": "the Materials Project"}, {"formula": "Y3Ga2", "space_group": "I4/mcm", "share_of_atoms": 0.417, "formation_energy_eV_per_atom": -0.653, "structure_is_from": "the Materials Project"}, {"formula": "YNi", "space_group": "Pnma", "share_of_atoms": 0.083, "formation_energy_eV_per_atom": -0.374, "structure_is_from": "the Materials Project"}], "energy_above_that_mixture_meV_per_atom": 71}, "structure": {"cell": {"a": 6.176, "b": 6.823, "c": 7.847, "beta": 108.18}, "sites": [["Y", "2e", 0.0507, 0.25, 0.3945], ["Y", "2e", 0.0836, 0.25, 0.8896], ["Y", "4f", 0.4972, 0.0014, 0.2776], ["Ni", "2e", 0.7453, 0.25, 0.5667], ["Ga", "2e", 0.6912, 0.25, 0.0435]], "relaxed_in": "r²SCAN", "before_relaxation": {"source": "a calculated one from the Alexandria database", "space_group": "P2_1/m", "cell": {"a": 6.107, "b": 6.752, "c": 8.047, "beta": 109.08}, "sites": [["Y", "2e", 0.0604, 0.25, 0.4022], ["Y", "2e", 0.0855, 0.25, 0.8821], ["Y", "4f", 0.4922, 0.001, 0.2743], ["Ni", "2e", 0.7392, 0.25, 0.5612], ["Ga", "2e", 0.705, 0.25, 0.0493]]}}, "notes_on_the_results": {"notes": ["Only some starts reach its moments, and DFT often gives such a metal moments that the real one lacks, so this one's may not be real."]}, "run_times": {"relaxation_and_ground_state": ["The learned potential PET-OMat, first guess at the structure, which DFT may not use (12 atoms): 10 s on 4 vCPUs (AMD EPYC).", "r²SCAN single point, 2 runs (12 atoms): 23 s (120 k-points, light settings) and 51 s (30 k-points, spin-polarised) on 4 vCPUs (Intel Xeon).", "r²SCAN single point, 11 runs: from 21 s (12 atoms, 280 k-points) to 1.7 min (12 atoms, 288 k-points, spin-polarised) on 16 vCPUs (Intel Xeon), summing to 11 min.", "r²SCAN relaxation, 3 runs (12 atoms, 120 k-points): from 36 s (7 steps) to 2.2 min (spin-polarised, 5 steps) on 16 vCPUs (Intel Xeon), summing to 3.9 min.", "r²SCAN single point with band energies (12 atoms, 288 k-points, bands at 228 k-points, spin-polarised): 2.9 min on 16 vCPUs (Intel Xeon).", "Together these used 4.7 vCPU-hours."]}}